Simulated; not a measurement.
{"material": "KNb₀.₅Sb₀.₅O₃/BaTiO₃ on SrTiO₃(001)", "family": "junctions of perovskite oxides", "design": {"substrate": "SrTiO3", "face": "001", "first": "KNb0.5Sb0.5O3", "second": "BaTiO3"}, "junction": "KNb₀.₅Sb₀.₅O₃/BaTiO₃ on SrTiO₃(001)", "structure": "perovskite", "substrate": "SrTiO₃", "face": "(001)", "method": {"program": "dft", "version": "0.2.0 for most permittivities and relaxations of superlattices", "settings": "PAW at 520 eV. Each layer is relaxed in r²SCAN as a strained bulk crystal. Its band edges are those of a dielectric-dependent hybrid, which is PBE0 with its share of exact exchange set once to the inverse of the layer's electronic permittivity in r²SCAN. r²SCAN adds the shifts from a finer k-mesh and from spin–orbit coupling. The potentials at the atoms of an r²SCAN superlattice line up the two layers, whose middles are held while the interfaces relax, and the barriers are the mean of its two interfaces'."}, "check_against_measurements": {"summary": "The barrier for holes was compared with five measured junctions (Schafranek et al., 2011; Treske et al., 2015; Baniecki et al., 2017; Kim et al., 2019; Hoffmann et al., 2026), which are too few for a verdict. Two of the five are photoemission values that their authors think 0.3 and 0.4 eV too small, and two more junctions were left out since laboratories disagree. Its mean error was 0.58 eV in a value, more than the measured values' mean size of 0.34 eV, and 0.43 eV in a change between two junctions, which beats predicting no change (0.73 eV) only through one of the five. Two barriers calculated as 1.1 eV were measured as 0.16 and 0.30 eV, and one calculated as −0.54 eV as 0.15 eV. HSE06, which hadn't been chosen beforehand, did better on the same five, with 0.37 eV in a value and 0.16 eV in a change. The barrier for electrons did worse than predicting no change, with a mean error of 1.2 eV on six junctions, whose values were derived from valence offsets and gaps, or from tunnelling fits that their authors call underestimates (Kim et al., 2017 and 2019; Cho et al., 2021). Alloys and the gaps are unchecked.", "properties": {"barrier for holes": {"bar": "missed, with too few cases, an error in a change of 0.43 eV, against a bar of 0.35 and 0.73 for predicting no change, and an error in a value of 0.58 eV, against a bar of 0.17", "least_change_taken_as_resolved": "0.75 eV"}}, "failed": {"barrier for electrons": "an error in a change of 0.83 eV, against a bar of 0.13 and 0.27 for predicting no change"}}, "warnings": "An alloy is one small ordered cell, the interfaces are undoped, and the atoms don't vibrate. Whether a layer could be grown, or would relax its strain, separate or take another structure, is untested. Each bulk layer keeps a centre of inversion, so a ferroelectric is calculated unpolarised. The superlattice's free planes can polarise. In five junctions with a titanate, barring their moves in the plane changed the r²SCAN line-up by up to 0.05 eV. Relaxed in the DFT code's r²SCAN, eleven alloys' lattice constants lay from 0.1% below to 0.8% above the interpolated ones, so an alloy's strains can be out by that much. Two B cations in equal amounts are in rock-salt order, whose gap may be far from a random alloy's. The layers share an AO plane at one interface and a BO₂ plane at the other, and the barriers are the mean of the two. Those planes leave no charge even where the cations' valences differ, so any electron gas is left out.", "definitions": "The barrier for electrons is the second layer's conduction edge less the first's, and that for holes is the first's valence edge less the second's. Of the four methods, the last is the result, and the only one that the check against measurements speaks of. The substrate only sets the lattice in the plane. Strain is positive under tension, against a lattice that in an alloy is interpolated linearly between calculated ones.", "barriers_from_the_first_layer_into_the_second_eV": {"r²SCAN": {"electrons": -0.845, "holes": -0.377}, "HSE06": {"electrons": -0.749, "holes": -0.445}, "dielectric-dependent hybrid": {"electrons": -0.948, "holes": -0.795}, "that hybrid with spin–orbit coupling": {"electrons": -0.961, "holes": -0.79}}, "calculated_alignment": "straddling (type I)", "layers": [{"material": "KNb₀.₅Sb₀.₅O₃", "is_an_ordered_model_of_an_alloy": true, "strains_along_the_cell_vectors_in_the_plane_percent": [-1.87, -1.87], "principal_strains_in_the_plane_percent": [-1.87, -1.87], "strain_along_the_growth_percent": 0.66, "mean_bonds_A": {"Nb–O": 1.971, "Sb–O": 1.968}, "mean_B_O_B_angles_degrees": {"in the plane": 179.9, "across the plane": 180.0}, "electronic_permittivity_r2scan": 4.39, "share_of_exact_exchange": 0.228, "orbitals_of_the_edges_r2scan": {"valence": {"O 2p": 1.0}, "conduction": {"O 2s": 0.216, "O 2p": 0.115, "Nb 4d": 0.332, "Sb 5s": 0.332}}, "gap_eV": {"r²SCAN": 3.378, "HSE06": 4.417, "dielectric-dependent hybrid": 4.957, "that hybrid with spin–orbit coupling": 4.954}, "structure_before_relaxing_A": {"symbols": ["O", "O", "O", "O", "O", "O", "O", "O", "O", "O", "O", "O", "Nb", "Sb", "Sb", "Nb", "K", "K", "K", "K"], "cell": [[5.524, 0.0, 0.0], [0.0, 5.524, 0.0], [0.0, 0.0, 8.05044]], "positions": [[1.2429, 1.5191, -0.201276], [4.0049, 1.2429, 0.201276], [1.5191, 4.2811, -0.201276], [4.2811, 4.0049, 0.201276], [0.276179, 0.0, 2.01261], [2.485821, 2.762, 2.01261], [1.2429, 1.5191, 4.226496], [4.0049, 1.2429, 3.823944], [1.5191, 4.2811, 4.226496], [4.2811, 4.0049, 3.823944], [-0.276179, 0.0, 6.03783], [3.038179, 2.762, 6.03783], [0.0, 0.0, 0.0], [2.762, 2.762, 0.0], [0.0, 0.0, 4.02522], [2.762, 2.762, 4.02522], [2.762, 0.0, 2.01261], [0.0, 2.762, 2.01261], [2.762, 0.0, 6.03783], [0.0, 2.762, 6.03783]]}, "structure_after_relaxing_A": {"symbols": ["O", "O", "O", "O", "O", "O", "O", "O", "O", "O", "O", "O", "Nb", "Sb", "Sb", "Nb", "K", "K", "K", "K"], "cell": [[5.524, 0.0, 0.0], [0.0, 5.524, 0.0], [-0.00164, 0.0, 8.012578]], "positions": [[1.379662, 1.382944, 8.012731], [4.141054, 1.381322, -0.000164], [1.381306, 4.142678, 8.012742], [4.142698, 4.141056, -0.000153], [0.000205, 1.4e-05, 2.004129], [2.760975, 2.762014, 2.00216], [1.378234, 1.380678, 4.006125], [4.142482, 1.379056, 4.006442], [1.379879, 4.144944, 4.006136], [4.144126, 4.143322, 4.006453], [5.522155, -1.4e-05, 6.008449], [2.761385, 2.761986, 6.010418], [-0.0, 0.0, 0.0], [2.762, 2.762, -0.0], [-0.00082, 0.0, 4.006289], [2.76118, 2.762, 4.006289], [2.762148, 0.000395, 2.003129], [-0.000968, 2.762395, 2.00316], [2.760212, -0.000395, 6.009449], [-0.000672, 2.761605, 6.009417]]}}, {"material": "BaTiO₃", "is_an_ordered_model_of_an_alloy": false, "strains_along_the_cell_vectors_in_the_plane_percent": [-2.21, -2.21], "principal_strains_in_the_plane_percent": [-2.21, -2.21], "strain_along_the_growth_percent": 1.7, "mean_bonds_A": {"Ti–O": 1.979}, "mean_B_O_B_angles_degrees": {"in the plane": 180.0, "across the plane": 180.0}, "electronic_permittivity_r2scan": 6.0, "share_of_exact_exchange": 0.167, "orbitals_of_the_edges_r2scan": {"valence": {"O 2p": 1.0}, "conduction": {"Ti 3d": 1.0}}, "gap_eV": {"r²SCAN": 2.156, "HSE06": 3.223, "dielectric-dependent hybrid": 3.214, "that hybrid with spin–orbit coupling": 3.203}, "structure_before_relaxing_A": {"symbols": ["O", "O", "O", "O", "O", "O", "O", "O", "O", "O", "O", "O", "Ti", "Ti", "Ti", "Ti", "Ba", "Ba", "Ba", "Ba"], "cell": [[5.524, 0.0, 0.0], [0.0, 5.524, 0.0], [0.0, 0.0, 8.095968]], "positions": [[1.2429, 1.5191, -0.202422], [4.0049, 1.2429, 0.202422], [1.5191, 4.2811, -0.202422], [4.2811, 4.0049, 0.202422], [0.276169, 0.0, 2.023992], [2.485831, 2.762, 2.023992], [1.2429, 1.5191, 4.250406], [4.0049, 1.2429, 3.845562], [1.5191, 4.2811, 4.250406], [4.2811, 4.0049, 3.845562], [-0.276169, 0.0, 6.071976], [3.038169, 2.762, 6.071976], [0.0, 0.0, 0.0], [2.762, 2.762, 0.0], [0.0, 0.0, 4.047984], [2.762, 2.762, 4.047984], [2.762, 0.0, 2.023992], [0.0, 2.762, 2.023992], [2.762, 0.0, 6.071976], [0.0, 2.762, 6.071976]]}, "structure_after_relaxing_A": {"symbols": ["O", "O", "O", "O", "O", "O", "O", "O", "O", "O", "O", "O", "Ti", "Ti", "Ti", "Ti", "Ba", "Ba", "Ba", "Ba"], "cell": [[5.524, 0.0, 0.0], [0.0, 5.524, 0.0], [0.0, 0.0, 8.123792]], "positions": [[1.380992, 1.381013, 8.123798], [4.142992, 1.380987, -5e-06], [1.381008, 4.143013, 8.123798], [4.143008, 4.142987, -5e-06], [5e-06, 1.4e-05, 2.030948], [2.761995, 2.762014, 2.030948], [1.380992, 1.381013, 4.061891], [4.142992, 1.380987, 4.061901], [1.381008, 4.143013, 4.061891], [4.143008, 4.142987, 4.061901], [5.523995, -1.4e-05, 6.092844], [2.762005, 2.761986, 6.092844], [0.0, 0.0, 0.0], [2.762, 2.762, 0.0], [0.0, 0.0, 4.061896], [2.762, 2.762, 4.061896], [2.76201, 2.3e-05, 2.030948], [-1e-05, 2.762023, 2.030948], [2.76199, -2.3e-05, 6.092844], [1e-05, 2.761977, 6.092844]]}}], "superlattice": {"thicknesses_A": {"BaTiO₃": 22.3, "KNb₀.₅Sb₀.₅O₃": 26.0}, "atoms_held": [1, 3, 6, 8, 11, 14, 17, 20, 23, 26, 29, 31, 34, 36, 39, 42, 45, 48, 51, 53, 56, 59, 63, 66, 70, 73, 76, 79, 82, 85, 89, 92, 95, 98, 102, 105, 108, 111, 115, 118], "structure_before_relaxing_A": {"symbols": ["O", "O", "O", "O", "O", "O", "O", "O", "O", "O", "O", "O", "O", "O", "O", "O", "O", "O", "O", "O", "O", "O", "O", "O", "O", "O", "O", "O", "O", "O", "O", "O", "O", "Ti", "Ti", "Ti", "Ti", "Ti", "Ti", "Ti", "Ti", "Ti", "Ti", "Ti", "Ba", "Ba", "Ba", "Ba", "Ba", "Ba", "Ba", "Ba", "Ba", "Ba", "Ba", "O", "O", "O", "O", "O", "O", "O", "O", "O", "O", "O", "O", "O", "O", "O", "O", "O", "O", "O", "O", "O", "O", "O", "O", "O", "O", "O", "O", "O", "O", "O", "O", "O", "O", "O", "O", "O", "O", "O", "Nb", "Nb", "Nb", "Sb", "Sb", "Sb", "Sb", "Sb", "Sb", "Sb", "Nb", "Nb", "Nb", "K", "K", "K", "K", "K", "K", "K", "K", "K", "K", "K", "K", "K"], "cell": [[5.524, 0.0, 0.0], [0.0, 5.524, 0.0], [-0.00533, 0.0, 48.381306]], "positions": [[1.380992, 1.381013, 6e-06], [1.380992, 1.381013, 8.123798], [1.380992, 1.381013, 16.24759], [4.142992, 1.380987, 8.123787], [4.142992, 1.380987, 16.247579], [1.381008, 4.143013, 6e-06], [1.381008, 4.143013, 8.123798], [1.381008, 4.143013, 16.24759], [4.143008, 4.142987, 8.123787], [4.143008, 4.142987, 16.247579], [5e-06, 1.4e-05, 2.030948], [5e-06, 1.4e-05, 10.15474], [5e-06, 1.4e-05, 18.278532], [2.761995, 2.762014, 2.030948], [2.761995, 2.762014, 10.15474], [2.761995, 2.762014, 18.278532], [1.380992, 1.381013, 4.061891], [1.380992, 1.381013, 12.185683], [1.380992, 1.381013, 20.309475], [4.142992, 1.380987, 4.061901], [4.142992, 1.380987, 12.185693], [4.142992, 1.380987, 20.309485], [1.381008, 4.143013, 4.061891], [1.381008, 4.143013, 12.185683], [1.381008, 4.143013, 20.309475], [4.143008, 4.142987, 4.061901], [4.143008, 4.142987, 12.185693], [4.143008, 4.142987, 20.309485], [-5e-06, 5.523986, 6.092844], [-5e-06, 5.523986, 14.216636], [2.762005, 2.761986, 6.092844], [2.762005, 2.761986, 14.216636], [2.762005, 2.761986, 22.340428], [0.0, 0.0, -0.0], [0.0, 0.0, 8.123792], [0.0, 0.0, 16.247584], [2.762, 2.762, 8.123792], [2.762, 2.762, 16.247584], [0.0, 0.0, 4.061896], [0.0, 0.0, 12.185688], [0.0, 0.0, 20.30948], [2.762, 2.762, 4.061896], [2.762, 2.762, 12.185688], [2.762, 2.762, 20.30948], [2.76201, 2.3e-05, 2.030948], [2.76201, 2.3e-05, 10.15474], [2.76201, 2.3e-05, 18.278532], [-1e-05, 2.762023, 2.030948], [-1e-05, 2.762023, 10.15474], [-1e-05, 2.762023, 18.278532], [2.76199, 5.523977, 6.092844], [2.76199, 5.523977, 14.216636], [1e-05, 2.761977, 6.092844], [1e-05, 2.761977, 14.216636], [1e-05, 2.761977, 22.340428], [1.380892, 1.382944, 24.343726], [1.379252, 1.382944, 32.356304], [1.377612, 1.382944, 40.368882], [4.140644, 1.381322, 24.343409], [4.139004, 1.381322, 32.355987], [4.137364, 1.381322, 40.368565], [4.135724, 1.381322, 48.381143], [1.382536, 4.142678, 24.343737], [1.380896, 4.142678, 32.356315], [1.379256, 4.142678, 40.368893], [4.142288, 4.141056, 24.34342], [4.140648, 4.141056, 32.355998], [4.139008, 4.141056, 40.368576], [4.137368, 4.141056, 48.381154], [-0.000205, 1.4e-05, 26.347702], [-0.001845, 1.4e-05, 34.36028], [-0.003485, 1.4e-05, 42.372858], [2.760565, 2.762014, 26.345733], [2.758925, 2.762014, 34.358311], [2.757285, 2.762014, 42.370889], [1.377824, 1.380678, 28.349698], [1.376184, 1.380678, 36.362276], [1.374544, 1.380678, 44.374854], [4.142072, 1.379056, 28.350015], [4.140432, 1.379056, 36.362593], [4.138792, 1.379056, 44.375171], [1.379469, 4.144944, 28.349709], [1.377829, 4.144944, 36.362287], [1.376189, 4.144944, 44.374865], [4.143716, 4.143322, 28.350026], [4.142076, 4.143322, 36.362604], [4.140436, 4.143322, 44.375182], [-0.000615, 5.523986, 22.339444], [-0.002255, 5.523986, 30.352022], [-0.003895, 5.523986, 38.3646], [5.518465, 5.523986, 46.377178], [2.760975, 2.761986, 30.353991], [2.759335, 2.761986, 38.366569], [2.757695, 2.761986, 46.379147], [-0.00041, 0.0, 24.343573], [-0.00205, 0.0, 32.356151], [-0.00369, 0.0, 40.368729], [2.76159, 2.762, 24.343573], [2.75995, 2.762, 32.356151], [2.75831, 2.762, 40.368729], [2.762, 2.762, 0.0], [-0.00123, 0.0, 28.349862], [-0.00287, 0.0, 36.36244], [-0.00451, 0.0, 44.375018], [2.76077, 2.762, 28.349862], [2.75913, 2.762, 36.36244], [2.75749, 2.762, 44.375018], [2.761738, 0.000395, 26.346702], [2.760098, 0.000395, 34.35928], [2.758458, 0.000395, 42.371858], [-0.001378, 2.762395, 26.346733], [-0.003018, 2.762395, 34.359311], [-0.004658, 2.762395, 42.371889], [2.761442, 5.523605, 22.340444], [2.759802, 5.523605, 30.353022], [2.758162, 5.523605, 38.3656], [2.756522, 5.523605, 46.378178], [-0.001082, 2.761605, 30.35299], [-0.002722, 2.761605, 38.365568], [-0.004362, 2.761605, 46.378146]]}, "structure_after_relaxing_A": {"symbols": ["O", "O", "O", "O", "O", "O", "O", "O", "O", "O", "O", "O", "O", "O", "O", "O", "O", "O", "O", "O", "O", "O", "O", "O", "O", "O", "O", "O", "O", "O", "O", "O", "O", "Ti", "Ti", "Ti", "Ti", "Ti", "Ti", "Ti", "Ti", "Ti", "Ti", "Ti", "Ba", "Ba", "Ba", "Ba", "Ba", "Ba", "Ba", "Ba", "Ba", "Ba", "Ba", "O", "O", "O", "O", "O", "O", "O", "O", "O", "O", "O", "O", "O", "O", "O", "O", "O", "O", "O", "O", "O", "O", "O", "O", "O", "O", "O", "O", "O", "O", "O", "O", "O", "O", "O", "O", "O", "O", "O", "Nb", "Nb", "Nb", "Sb", "Sb", "Sb", "Sb", "Sb", "Sb", "Sb", "Nb", "Nb", "Nb", "K", "K", "K", "K", "K", "K", "K", "K", "K", "K", "K", "K", "K"], "cell": [[5.524, 0.0, 0.0], [0.0, 5.524, 0.0], [-0.00533, 0.0, 48.381306]], "positions": [[1.367065, 1.366382, 0.000226], [1.380992, 1.381013, 8.123798], [1.377447, 1.376646, 16.241537], [4.142992, 1.380987, 8.123787], [4.146081, 1.376666, 16.241541], [1.367231, 4.157936, 0.000164], [1.381008, 4.143013, 8.123798], [1.377438, 4.147089, 16.241581], [4.143008, 4.142987, 8.123787], [4.146062, 4.147108, 16.241566], [0.000524, 6.5e-05, 2.111291], [5e-06, 1.4e-05, 10.15474], [-0.000468, -7.2e-05, 18.296293], [2.762694, 2.762089, 1.960218], [2.761995, 2.762014, 10.15474], [2.761552, 2.761801, 18.253632], [1.389387, 1.389016, 4.071129], [1.380992, 1.381013, 12.185683], [1.3729, 1.390421, 20.285854], [4.135338, 1.389005, 4.07119], [4.142992, 1.380987, 12.185693], [4.14969, 1.39052, 20.285798], [1.389406, 4.13494, 4.071143], [1.381008, 4.143013, 12.185683], [1.372902, 4.133291, 20.285802], [4.135316, 4.134954, 4.071199], [4.143008, 4.142987, 12.185693], [4.149679, 4.133231, 20.285747], [0.000204, 5.524021, 6.149596], [-5e-06, 5.523986, 14.216636], [2.7622, 2.762012, 6.075215], [2.762005, 2.761986, 14.216636], [2.761116, 2.761858, 22.347305], [0.000815, 7.9e-05, -0.179537], [-0.0, 0.0, 8.123792], [-0.000196, -1.2e-05, 16.203315], [2.762, 2.762, 8.123792], [2.7618, 2.761973, 16.263381], [0.00042, 0.000157, 3.993031], [0.0, 0.0, 12.185688], [-0.000358, -3.8e-05, 20.233168], [2.762444, 2.762159, 4.146897], [2.762, 2.762, 12.185688], [2.761597, 2.761947, 20.319802], [2.762596, 6.1e-05, 2.044168], [2.76201, 2.3e-05, 10.15474], [2.761572, -9.7e-05, 18.291352], [0.000631, 2.762055, 2.044167], [-1e-05, 2.762023, 10.15474], [-0.000395, 2.761919, 18.265333], [2.76219, 5.524065, 6.101309], [2.76199, 5.523977, 14.216636], [0.000218, 2.762048, 6.101306], [1e-05, 2.761977, 14.216636], [-0.000801, 2.761898, 22.229669], [1.375393, 1.393482, 24.346085], [1.379252, 1.382944, 32.356304], [1.378221, 1.382712, 40.361633], [4.146496, 1.393519, 24.34605], [4.139004, 1.381322, 32.355987], [4.137712, 1.381543, 40.361942], [4.153302, 1.366375, 48.381459], [1.375367, 4.130289, 24.346092], [1.380896, 4.142678, 32.356315], [1.379322, 4.142215, 40.361576], [4.146493, 4.130289, 24.346066], [4.140648, 4.141056, 32.355998], [4.138903, 4.141098, 40.361882], [4.153266, 4.157812, 48.381436], [-0.001371, -7.4e-05, 26.36657], [-0.001845, 1.4e-05, 34.36028], [-0.003701, -0.000126, 42.355728], [2.760697, 2.761908, 26.350281], [2.758925, 2.762014, 34.358311], [2.758149, 2.761937, 42.355205], [1.3803, 1.380832, 28.36267], [1.376184, 1.380678, 36.362276], [1.376929, 1.377911, 44.354188], [4.14115, 1.381466, 28.362693], [4.140432, 1.379056, 36.362593], [4.142035, 1.380918, 44.354051], [1.379675, 4.142485, 28.362639], [1.377829, 4.144944, 36.362287], [1.373832, 4.14293, 44.354175], [4.1405, 4.143119, 28.362686], [4.142076, 4.143322, 36.362604], [4.138981, 4.146061, 44.354095], [-0.000862, 5.523886, 22.385946], [-0.001796, 5.523979, 30.358045], [-0.003895, 5.523986, 38.3646], [5.519774, 5.524071, 46.342497], [2.760111, 2.762003, 30.361395], [2.759335, 2.761986, 38.366569], [2.757765, 2.762004, 46.34724], [-0.001074, -0.000102, 24.326968], [-0.00205, 0.0, 32.356151], [-0.003627, -0.000161, 40.355079], [2.760938, 2.761889, 24.355997], [2.75995, 2.762, 32.356151], [2.758525, 2.761854, 40.357421], [2.762837, 2.762087, -0.048478], [-0.00159, -3.9e-05, 28.351027], [-0.00287, 0.0, 36.36244], [-0.004044, -5.1e-05, 44.34321], [2.76041, 2.761964, 28.361003], [2.75913, 2.762, 36.36244], [2.757986, 2.76197, 44.347993], [2.760648, -7.3e-05, 26.355493], [2.760098, 0.000395, 34.35928], [2.758127, -6.3e-05, 42.35474], [-0.00134, 2.761934, 26.369767], [-0.003018, 2.762395, 34.359311], [-0.0037, 2.761833, 42.354749], [2.761183, 5.523886, 22.239083], [2.760157, 5.524001, 30.355322], [2.758162, 5.523605, 38.3656], [2.757769, 5.524045, 46.370127], [-0.00181, 2.76197, 30.355822], [-0.002722, 2.761605, 38.365568], [-0.004241, 2.76208, 46.37018]]}}, "run_times": ["r²SCAN relaxation of a strained layer in the DFT code, 4 runs (20 atoms): 20 to 36 s each on 16 vCPUs (AMD EPYC, Intel Xeon).", "r²SCAN bands and permittivity of a strained layer in the DFT code, 2 runs (20 atoms): 29 to 76 s each on 16 vCPUs (AMD EPYC).", "r²SCAN, HSE06, dielectric-dependent hybrid and spin–orbit levels of a strained layer in the DFT code, 2 runs (20 atoms): 61 to 115 s each on 16 vCPUs (AMD EPYC).", "r²SCAN relaxation of the superlattice (120 atoms): 231 s on 16 vCPUs (Intel Xeon)."]}